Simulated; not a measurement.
{"formula": "HfO2", "space_group": "P2_1/c", "property": "a dopant's or impurity's charge states, levels and formation energy", "of": {"defect": "C on O's site", "site": ["O", "4e", 0.4299, 0.1661, 0.6561]}, "series": ["Guests on O's site in HfO2 (P2_1/c)", "C on O's site in different crystals"], "results": {"r²SCAN": {"method": {"name": "r²SCAN supercell at one k-point, searched from several starting structures in PBEsol, corrected for its size, and set against HSE06's band edges, with the energies of the states that are stable or nearly so from a larger supercell of 144 atoms", "program": "VASP 6.6.1 for the supercells and the alignment of the band edges, and our DFT code for the host's permittivities, gap in HSE06 and competing phases, with our own scripts for the search, the relaxations and the size correction", "known_error": "As it's run here, against 16 measured levels of s and p elements on a site (12 in Si or Ge), this method was 0.09 eV off on average, or 7% of the gap (34% at worst), where guessing mid-gap is 31% off. That passed our mark. It gave no value for 2 more. The tests of the method as it's run here weren't blind: the calculation, and our rules for which values count, were refined after results on those cases had been seen, though nothing was fitted to them. Formation energies were checked only for 8 interstitial 3d metals in Si, and were 0.43 eV (16%) from measured ones on average, and mostly too low.", "formation_energies": "They are VASP's, all lowered by 0.23 eV, which is our DFT code's difference from it on single points at a charge of +1, each with its own elements. That is because VASP's PAW files here are lighter. At a charge of +6 the shifted energy still lies about 0.38 eV above our DFT code's."}, "values": {"host_band_gap_in_HSE06_eV": 5.68, "stable_charges": null, "transition_levels": [{"charges": "+6/+4", "above_valence_band_eV": 1.95, "below_conduction_band_eV": 3.74}, {"charges": "+4/+3", "above_valence_band_eV": 2.19, "below_conduction_band_eV": 3.5}, {"charges": "+3/+2", "above_valence_band_eV": null, "below_conduction_band_eV": null}, {"charges": "+2/+1", "above_valence_band_eV": null, "below_conduction_band_eV": null}, {"charges": "+1/0", "above_valence_band_eV": 2.88, "below_conduction_band_eV": 2.81}, {"charges": "0/-1", "above_valence_band_eV": 3.14, "below_conduction_band_eV": 2.54}, {"charges": "-1/-2", "above_valence_band_eV": 3.56, "below_conduction_band_eV": 2.13}], "formation_energy_with_fermi_level_at_valence_band_top_eV": {"+6": -9.8, "+5": -7.37, "+4": -5.9, "+3": -3.71, "+2": null, "+1": 1.72, "0": 4.6, "-1": 7.74, "-2": 11.3}, "formation_energy_with_fermi_level_in_mid_gap_eV": null, "growth_for_these_energies": {"favours_the_defect": "most", "chemical_potentials_from_elements_at_0_K_eV": {"C": 0.0, "O": -4.62}, "in_equilibrium_with": ["elemental C", "solid HfC from the Materials Project"]}, "unpaired_electrons": {"+6": 0, "+4": 0, "+3": 1, "+2": 0, "+1": 1, "0": 2, "-1": 1, "-2": 0}}, "bader_charges": {"method": "Bader's partition of r²SCAN's density in our DFT code, on VASP's structures and spins, in units of e. They are usually much smaller than formal charges.", "by_the_cell's_charge": {"+6": {"guest": 2.34, "atom_that_it_replaces": -1.34, "nearest_neighbours": [{"element": "O", "count": 3, "mean_charge": -1.3, "in_the_perfect_crystal": -1.34}]}, "+4": {"guest": 1.07, "atom_that_it_replaces": -1.34, "nearest_neighbours": [{"element": "O", "count": 2, "mean_charge": -1.29, "in_the_perfect_crystal": -1.34}]}, "+3": {"guest": 0.48, "atom_that_it_replaces": -1.34, "nearest_neighbours": [{"element": "O", "count": 2, "mean_charge": -1.26, "in_the_perfect_crystal": -1.34}]}, "+1": {"guest": -0.53, "atom_that_it_replaces": -1.34, "nearest_neighbours": [{"element": "O", "count": 1, "mean_charge": -1.26, "in_the_perfect_crystal": -1.34}]}, "0": {"guest": -1.13, "atom_that_it_replaces": -1.34, "nearest_neighbours": [{"element": "Hf", "count": 3, "mean_charge": 2.63, "in_the_perfect_crystal": 2.73}]}, "−1": {"guest": -1.5, "atom_that_it_replaces": -1.34, "nearest_neighbours": [{"element": "Hf", "count": 3, "mean_charge": 2.57, "in_the_perfect_crystal": 2.73}]}, "−2": {"guest": -1.82, "atom_that_it_replaces": -1.34, "nearest_neighbours": [{"element": "Hf", "count": 3, "mean_charge": 2.49, "in_the_perfect_crystal": 2.73}]}}}, "second_code": {"method": "Our DFT code repeated the stable states in r²SCAN as single points on VASP's structures and spins, with its own PAW files and its own energies of the elements. It then searched each for a lower electronic state, with the spin free and the atoms held. The structures, the band edges, any change in a larger supercell and any hydrogen-like estimate are taken from the first calculation, so those aren't checked.", "levels_above_valence_band": {"(+6/+4)": {"VASP_eV": 1.95, "dft_eV": 2.02, "difference_as_percent_of_the_gap": 1.3}, "(+4/+3)": {"VASP_eV": 2.19, "dft_eV": 2.29, "difference_as_percent_of_the_gap": 1.7}, "(+1/0)": {"VASP_eV": 2.88, "dft_eV": 3.0, "difference_as_percent_of_the_gap": 2.2}, "(0/−1)": {"VASP_eV": 3.14, "dft_eV": 3.13, "difference_as_percent_of_the_gap": -0.1}, "(−1/−2)": {"VASP_eV": 3.56, "dft_eV": 3.55, "difference_as_percent_of_the_gap": -0.1}}, "search_by_charge": {"+6": "It found no state more than 0.05 eV lower.", "+4": "It found no state more than 0.05 eV lower.", "+3": "It found no state more than 0.05 eV lower.", "+1": "It found no state more than 0.05 eV lower.", "0": "It found no state more than 0.05 eV lower.", "−1": "It found no state more than 0.05 eV lower.", "−2": "It found no state more than 0.05 eV lower."}}, "g0w0": {"method": "Our DFT code ran G₀W₀ from r²SCAN, without spin–orbit coupling, on the host's own cell, with a k-mesh of 3×3×3, and on the defect's closed shells, with the supercell's 72 sites and one k-point. A closed shell's quasiparticle gives the level with the atoms held, and our own code corrects that for the cell's size, taking its charge as a point. VASP's energy of the relaxation that follows is added where an electron leaves, and subtracted where one arrives. A level that takes several electrons at once is the mean of its steps. These levels weren't converged in the cell's size or checked against measurements, and a d or f level can depend strongly on the functional from which G₀W₀ starts.", "host's_gap_eV": 6.11, "levels": {"(+6/+4)": {"r²SCAN's_level_as_percent_of_HSE06's_gap": 34, "no_value_in_G₀W₀": "Some of the charge went to a band."}, "(+4/+3)": {"r²SCAN's_level_as_percent_of_HSE06's_gap": 39, "G₀W₀'s_level_above_its_valence_band_eV": 2.5, "as_percent_of_its_gap": 41, "steps": [{"from_charge": 4, "to_charge": 3, "G₀W₀'s_level_with_the_atoms_held_eV": 3.73, "r²SCAN's_relaxation_energy_eV": 1.25, "change_in_a_larger_supercell_eV": 0.02}]}, "(−1/−2)": {"r²SCAN's_level_as_percent_of_HSE06's_gap": 63, "G₀W₀'s_level_above_its_valence_band_eV": 3.71, "as_percent_of_its_gap": 61, "steps": [{"from_charge": -2, "to_charge": -1, "G₀W₀'s_level_with_the_atoms_held_eV": 2.73, "r²SCAN's_relaxation_energy_eV": 0.97, "change_in_a_larger_supercell_eV": 0.01}]}}}}, "HSE06": {"method": {"name": "HSE06 supercell at one k-point, with the atoms relaxed from where r²SCAN left them after a search in PBEsol, and corrected for its size, with r²SCAN's changes of energy in a larger supercell of 144 atoms", "program": "Our DFT code, after the semilocal runs in VASP 6.6.1, with our own scripts for the search, the relaxations and the size correction", "known_error": "As it's run here, against 18 measured levels of s and p elements on a site (13 in Si or Ge), this method was 0.08 eV off on average, or 9% of the gap (36% at worst), and mostly too high, where guessing mid-gap is 32% off. That passed our mark. The tests of the method as it's run here weren't blind: the calculation, and our rules for which values count, were refined after results on those cases had been seen, though nothing was fitted to them."}, "values": {"host_band_gap_eV": 5.72, "stable_charges": null, "transition_levels": [{"charges": "+6/+4", "above_valence_band_eV": 2.2, "below_conduction_band_eV": 3.52}, {"charges": "+4/+3", "above_valence_band_eV": 2.4, "below_conduction_band_eV": 3.32}, {"charges": "+3/+1", "above_valence_band_eV": null, "below_conduction_band_eV": null}, {"charges": "+1/-1", "above_valence_band_eV": 3.22, "below_conduction_band_eV": 2.51}, {"charges": "-1/-2", "above_valence_band_eV": 3.66, "below_conduction_band_eV": 2.07}]}}, "DD-RSH-CAM": {"method": {"name": "DD-RSH-CAM supercell at one k-point, with the atoms relaxed from where r²SCAN left them after a search in PBEsol, and corrected for its size, with r²SCAN's changes of energy in a larger supercell of 144 atoms", "program": "Our DFT code, after the semilocal runs in VASP 6.6.1, with our own scripts for the search, the relaxations and the size correction", "known_error": "As it's run here, against 16 measured levels of s and p elements on a site (13 in Si or Ge), this method was 0.10 eV off on average, or 10% of the gap (42% at worst), and mostly too high, where guessing mid-gap is 31% off. That passed our mark. It gave no value for 2 more. The tests of the method as it's run here weren't blind: the calculation, and our rules for which values count, were refined after results on those cases had been seen, though nothing was fitted to them."}, "values": {"host_band_gap_eV": 6.84, "stable_charges": null, "transition_levels": [{"charges": "+6/+4", "above_valence_band_eV": 3.04, "below_conduction_band_eV": 3.8}, {"charges": "+4/+3", "above_valence_band_eV": 3.18, "below_conduction_band_eV": 3.66}, {"charges": "+3/+1", "above_valence_band_eV": null, "below_conduction_band_eV": null}, {"charges": "+1/0", "above_valence_band_eV": 3.89, "below_conduction_band_eV": 2.95}, {"charges": "0/-1", "above_valence_band_eV": 4.01, "below_conduction_band_eV": 2.83}, {"charges": "-1/-2", "above_valence_band_eV": 4.4, "below_conduction_band_eV": 2.45}]}}}, "agreement": "This defect has no settled list of stable charges in r²SCAN, HSE06 or DD-RSH-CAM, so the functionals aren't compared on those, or on whether it has donor or acceptor levels. Of the levels that can be compared, (+6/+4) differs most: r²SCAN, HSE06 and DD-RSH-CAM put it 34%, 38% and 44% of the way up their gaps, and differ by 10% of the gap. Levels that aren't settled in r²SCAN, HSE06 and DD-RSH-CAM are left out of this comparison, and may differ more. These results aren't independent: the hybrids start from r²SCAN's structures and spins, or from each other's, and try no other charge, and r²SCAN takes HSE06's band edges.", "explaining_quantities": {"about": "These are for the first supercell, and the charges that came out stable, except those whose energy is only an estimate. Each functional relaxes from the last one's structure, and stops once it's predicted to gain under 8 meV more (16 in r²SCAN, after its first step), so distances may be a few hundredths of an Å off its own minimum, or still the last one's. One k-point can split bonds that should be equal, by as much as 6% for a soft centre in a narrow gap, and so a splitting of that size doesn't show a real distortion. A guest's move off its site may be false too. Orbitals are Kohn–Sham ones at the supercell's one k-point, which misses the band edges, and count from that functional's own valence-band top with no correction for the cell's charge, so they aren't transition levels. The nearest atoms needn't all be bonded.", "host_band_edges_on_r²SCAN's_structure_with_the_mean_potentials_aligned": {"r²SCAN": {"valence_band_top_eV": 0.0, "conduction_band_bottom_eV": 4.55}, "HSE06": {"valence_band_top_eV": -0.7, "conduction_band_bottom_eV": 4.98}}, "host_static_permittivity_in_r²SCAN_principal_values": [14.6, 18.2, 20.1], "r²SCAN": {"moments_and_shares": "within VASP's atomic spheres", "nearest_atoms_of_the_replaced_atom_Å": {"Hf": [2.04, 2.05, 2.13], "O": [2.53]}, "by_charge": {"+6": {"is_settled": false, "nearest_atoms_Å": {"O": [1.28, 1.29, 1.3], "Hf": [2.52]}, "guest_off_its_site_Å": 2.42, "largest_move_of_a_host_atom_Å": 0.89, "the_cell's_moment_μB": 0, "highest_filled_orbital": {"eV": -0.19, "percent_on_the_guest": 0}, "lowest_empty_orbital": {"eV": 4.0, "percent_on_the_guest": 37}}, "+4": {"is_settled": false, "nearest_atoms_Å": {"O": [1.31, 1.32, 2.42], "Hf": [2.49]}, "guest_off_its_site_Å": 1.15, "largest_move_of_a_host_atom_Å": 0.91, "the_cell's_moment_μB": 0, "highest_filled_orbital": {"eV": 0.12, "percent_on_the_guest": 14}, "lowest_empty_orbital": {"eV": 2.84, "percent_on_the_guest": 33}}, "+3": {"is_settled": false, "nearest_atoms_Å": {"O": [1.39, 1.4], "Hf": [2.3, 2.47]}, "guest_off_its_site_Å": 1.02, "largest_move_of_a_host_atom_Å": 0.94, "the_cell's_moment_μB": 1, "moment_on_the_guest_μB": 0.32, "highest_filled_orbital": {"eV": 1.73, "percent_on_the_guest": 32}, "lowest_empty_orbital": {"eV": 3.36, "percent_on_the_guest": 28}}, "+1": {"is_settled": false, "no_atom_moved_in_this_functional": true, "nearest_atoms_Å": {"O": [1.4], "Hf": [2.27, 2.28, 2.49]}, "guest_off_its_site_Å": 0.9, "largest_move_of_a_host_atom_Å": 0.8, "the_cell's_moment_μB": 1, "moment_on_the_guest_μB": 0.35, "highest_filled_orbital": {"eV": 1.78, "percent_on_the_guest": 32}, "lowest_empty_orbital": {"eV": 3.57, "percent_on_the_guest": 29}}, "0": {"is_settled": false, "no_atom_moved_in_this_functional": true, "nearest_atoms_Å": {"Hf": [2.14, 2.16, 2.33], "O": [2.63]}, "guest_off_its_site_Å": 0.21, "largest_move_of_a_host_atom_Å": 0.16, "the_cell's_moment_μB": 2, "moment_on_the_guest_μB": 0.74, "highest_filled_orbital": {"eV": 1.27, "percent_on_the_guest": 36}, "lowest_empty_orbital": {"eV": 2.93, "percent_on_the_guest": 36}}, "-1": {"is_settled": false, "no_atom_moved_in_this_functional": true, "nearest_atoms_Å": {"Hf": [2.08, 2.09, 2.18], "O": [2.67]}, "guest_off_its_site_Å": 0.21, "largest_move_of_a_host_atom_Å": 0.25, "the_cell's_moment_μB": 1, "moment_on_the_guest_μB": 0.33, "highest_filled_orbital": {"eV": 1.92, "percent_on_the_guest": 38}, "lowest_empty_orbital": {"eV": 3.15, "percent_on_the_guest": 30}}, "-2": {"is_settled": false, "nearest_atoms_Å": {"Hf": [2.0, 2.02, 2.06], "O": [2.67]}, "guest_off_its_site_Å": 0.22, "largest_move_of_a_host_atom_Å": 0.25, "the_cell's_moment_μB": 0, "highest_filled_orbital": {"eV": 2.03, "percent_on_the_guest": 35}, "lowest_empty_orbital": {"eV": 4.84, "percent_on_the_guest": 0}}}}, "HSE06": {"moments_and_shares": "Hirshfeld's and Voronoi's, in our DFT code", "nearest_atoms_of_the_replaced_atom_Å": {"Hf": [2.04, 2.05, 2.13], "O": [2.53]}, "by_charge": {"+6": {"is_settled": false, "nearest_atoms_Å": {"O": [1.28, 1.28, 1.28], "Hf": [2.52]}, "guest_off_its_site_Å": 2.42, "largest_move_of_a_host_atom_Å": 0.91, "the_cell's_moment_μB": 0, "highest_filled_orbital": {"eV": -0.17, "percent_on_the_guest": 0}, "lowest_empty_orbital": {"eV": 5.3, "percent_on_the_guest": 33}}, "+4": {"is_settled": false, "nearest_atoms_Å": {"O": [1.31, 1.31, 2.41], "Hf": [2.49]}, "guest_off_its_site_Å": 1.17, "largest_move_of_a_host_atom_Å": 0.93, "the_cell's_moment_μB": 0, "highest_filled_orbital": {"eV": 0.18, "percent_on_the_guest": 25}, "lowest_empty_orbital": {"eV": 4.08, "percent_on_the_guest": 39}}, "+3": {"is_settled": false, "nearest_atoms_Å": {"O": [1.39, 1.4], "Hf": [2.3, 2.46]}, "guest_off_its_site_Å": 1.03, "largest_move_of_a_host_atom_Å": 0.95, "the_cell's_moment_μB": 1, "moment_on_the_guest_μB": 0.42, "highest_filled_orbital": {"eV": 1.96, "percent_on_the_guest": 43}, "lowest_empty_orbital": {"eV": 4.41, "percent_on_the_guest": 39}}, "+1": {"is_settled": false, "nearest_atoms_Å": {"O": [1.4], "Hf": [2.27, 2.28, 2.49]}, "guest_off_its_site_Å": 0.91, "largest_move_of_a_host_atom_Å": 0.79, "the_cell's_moment_μB": 1, "moment_on_the_guest_μB": 0.51, "highest_filled_orbital": {"eV": 2.08, "percent_on_the_guest": 47}, "lowest_empty_orbital": {"eV": 4.6, "percent_on_the_guest": 44}}, "-1": {"is_settled": false, "nearest_atoms_Å": {"Hf": [2.08, 2.09, 2.18], "O": [2.66]}, "guest_off_its_site_Å": 0.21, "largest_move_of_a_host_atom_Å": 0.26, "the_cell's_moment_μB": 1, "moment_on_the_guest_μB": 0.55, "highest_filled_orbital": {"eV": 2.17, "percent_on_the_guest": 56}, "lowest_empty_orbital": {"eV": 4.22, "percent_on_the_guest": 48}}, "-2": {"is_settled": false, "nearest_atoms_Å": {"Hf": [2.01, 2.03, 2.07], "O": [2.67]}, "guest_off_its_site_Å": 0.23, "largest_move_of_a_host_atom_Å": 0.25, "the_cell's_moment_μB": 0, "highest_filled_orbital": {"eV": 2.52, "percent_on_the_guest": 53}, "lowest_empty_orbital": {"eV": 6.02, "percent_on_the_guest": 0}}}}, "DD-RSH-CAM": {"moments_and_shares": "Hirshfeld's and Voronoi's, in our DFT code", "nearest_atoms_of_the_replaced_atom_Å": {"Hf": [2.04, 2.05, 2.13], "O": [2.52, 2.56]}, "by_charge": {"+6": {"is_settled": false, "nearest_atoms_Å": {"O": [1.25, 1.26, 1.27, 2.6], "Hf": [2.51]}, "guest_off_its_site_Å": 2.43, "largest_move_of_a_host_atom_Å": 0.9, "the_cell's_moment_μB": 0, "highest_filled_orbital": {"eV": -0.17, "percent_on_the_guest": 0}, "lowest_empty_orbital": {"eV": 6.64, "percent_on_the_guest": 19}}, "+4": {"is_settled": false, "nearest_atoms_Å": {"O": [1.29, 1.29, 2.39], "Hf": [2.52, 2.54]}, "guest_off_its_site_Å": 1.15, "largest_move_of_a_host_atom_Å": 0.98, "the_cell's_moment_μB": 0, "highest_filled_orbital": {"eV": 0.39, "percent_on_the_guest": 31}, "lowest_empty_orbital": {"eV": 5.39, "percent_on_the_guest": 37}}, "+3": {"is_settled": false, "nearest_atoms_Å": {"O": [1.38, 1.4, 2.55], "Hf": [2.31, 2.46]}, "guest_off_its_site_Å": 1.01, "largest_move_of_a_host_atom_Å": 0.97, "the_cell's_moment_μB": 1, "moment_on_the_guest_μB": 0.44, "highest_filled_orbital": {"eV": 2.2, "percent_on_the_guest": 44}, "lowest_empty_orbital": {"eV": 5.61, "percent_on_the_guest": 39}}, "+1": {"is_settled": false, "nearest_atoms_Å": {"O": [1.4, 2.58], "Hf": [2.27, 2.29, 2.49]}, "guest_off_its_site_Å": 0.91, "largest_move_of_a_host_atom_Å": 0.8, "the_cell's_moment_μB": 1, "moment_on_the_guest_μB": 0.52, "highest_filled_orbital": {"eV": 2.49, "percent_on_the_guest": 48}, "lowest_empty_orbital": {"eV": 5.84, "percent_on_the_guest": 44}}, "0": {"is_settled": false, "nearest_atoms_Å": {"Hf": [2.15, 2.17, 2.34], "O": [2.62, 2.69]}, "guest_off_its_site_Å": 0.21, "largest_move_of_a_host_atom_Å": 0.16, "the_cell's_moment_μB": 2, "moment_on_the_guest_μB": 1.21, "highest_filled_orbital": {"eV": 1.78, "percent_on_the_guest": 57}, "lowest_empty_orbital": {"eV": 5.28, "percent_on_the_guest": 53}}, "-1": {"is_settled": false, "nearest_atoms_Å": {"Hf": [2.09, 2.1, 2.19], "O": [2.65, 2.69]}, "guest_off_its_site_Å": 0.21, "largest_move_of_a_host_atom_Å": 0.26, "the_cell's_moment_μB": 1, "moment_on_the_guest_μB": 0.56, "highest_filled_orbital": {"eV": 2.57, "percent_on_the_guest": 58}, "lowest_empty_orbital": {"eV": 5.4, "percent_on_the_guest": 47}}, "-2": {"is_settled": false, "nearest_atoms_Å": {"Hf": [2.01, 2.03, 2.07], "O": [2.67, 2.69]}, "guest_off_its_site_Å": 0.23, "largest_move_of_a_host_atom_Å": 0.25, "the_cell's_moment_μB": 0, "highest_filled_orbital": {"eV": 2.82, "percent_on_the_guest": 54}, "lowest_empty_orbital": {"eV": 7.13, "percent_on_the_guest": 0}}}}}, "structure": {"host": {"relaxed_in": "r²SCAN", "relaxed_by": "our DFT code", "cell": {"a": 5.113, "b": 5.182, "c": 5.295, "beta": 99.47}, "sites": [["Hf", "4e", 0.2237, 0.0419, 0.2917], ["O", "4e", 0.052, 0.7423, 0.5215], ["O", "4e", 0.4299, 0.1661, 0.6561]], "starting_structure": "a measured one from the Crystallography Open Database"}, "defect_in_r²SCAN": {"supercell_vectors_Å": [[5.978, -5.182, -5.23], [5.978, 5.182, -5.23], [3.385, 0.0, 10.441]], "the_16_nearest_atoms_from_the_guest_by_charge_Å": {"+6, not settled": [["O", 0.06, -0.57, 1.14], ["O", 0.25, -0.7, -1.06], ["O", -0.39, 1.24, -0.05], ["Hf", -2.11, 0.47, 1.3], ["O", -2.38, -0.97, -0.22], ["O", 2.33, 1.46, -0.51], ["Hf", 1.39, -2.37, 0.78], ["Hf", 2.05, 0.04, -2.0], ["O", 2.74, -1.12, -0.32], ["O", 1.81, 1.54, 2.08], ["O", -0.43, -3.11, 0.35], ["O", -0.92, 1.17, 2.8], ["Hf", -1.4, -2.59, -1.48], ["O", -2.87, 1.61, -0.34], ["O", 2.23, -1.12, 2.33], ["Hf", 1.36, 3.06, 0.74]], "+4, not settled": [["O", 0.14, 1.1, 0.71], ["O", -0.1, 0.11, -1.31], ["O", 2.34, -0.43, -0.46], ["Hf", -2.05, 0.64, 1.25], ["Hf", 1.34, -2.07, 0.75], ["Hf", -1.38, -1.77, -1.48], ["O", 0.43, -2.54, -1.14], ["O", -2.76, -0.54, -0.37], ["Hf", 1.82, 1.11, -1.88], ["O", 1.85, -0.58, 2.13], ["O", -0.93, -0.1, 2.81], ["O", 0.62, 2.71, -1.32], ["O", -2.37, 2.04, -0.26], ["Hf", 0.8, 0.91, 3.33], ["O", 2.87, 2.08, -0.3], ["Hf", 1.3, 3.29, 0.6]], "+3, not settled": [["O", -0.05, 0.16, -1.38], ["O", 0.21, 1.18, 0.73], ["Hf", -1.94, 0.68, 1.04], ["Hf", 1.37, -1.97, 0.58], ["O", 2.45, -0.38, -0.62], ["Hf", -1.32, -1.64, -1.59], ["O", 1.94, -0.52, 2.0], ["O", 0.48, -2.49, -1.28], ["O", -2.77, -0.45, -0.55], ["O", -0.9, -0.04, 2.73], ["Hf", 1.82, 1.13, -1.98], ["O", -2.32, 2.12, -0.41], ["O", 0.65, 2.75, -1.43], ["Hf", 0.83, 0.98, 3.14], ["Hf", 1.33, 3.32, 0.48], ["O", 0.08, -3.38, 1.26]], "+1, not settled": [["O", 0.46, -1.26, 0.38], ["Hf", -0.85, 2.09, 0.25], ["Hf", 2.23, -0.34, -0.31], ["Hf", -0.41, -0.06, -2.46], ["O", -1.54, -1.62, -1.28], ["O", -1.92, 1.12, -1.46], ["O", -0.14, 1.61, 2.19], ["O", 1.34, -1.04, -2.14], ["O", -1.98, -1.49, 1.4], ["O", -2.51, 1.08, 1.21], ["Hf", -3.01, -0.41, -0.24], ["Hf", -1.26, 0.0, 2.77], ["O", 2.73, 1.07, 1.14], ["Hf", -0.97, -3.03, 0.17], ["O", 0.46, -1.08, 3.08], ["O", 0.91, 3.16, 0.41]], "0, not settled": [["Hf", -1.28, 1.63, 0.52], ["Hf", 1.84, -1.12, 0.07], ["Hf", -0.72, -0.64, -2.12], ["O", -2.31, 0.52, -1.14], ["O", -0.49, 0.97, 2.46], ["O", 1.01, -1.7, -1.84], ["O", 0.53, 2.61, 0.77], ["O", 0.62, -2.62, 0.76], ["O", 2.4, 0.4, 1.48], ["O", -1.8, -2.16, -0.91], ["O", 0.44, 0.89, -2.79], ["O", 2.83, 0.49, -1.14], ["O", -2.79, 0.43, 1.49], ["O", -2.24, -2.08, 1.7], ["Hf", -3.37, -1.05, 0.07], ["Hf", -1.59, -0.62, 3.11]], "-1, not settled": [["Hf", -1.16, 1.63, 0.57], ["Hf", 1.83, -1.01, 0.12], ["Hf", -0.61, -0.53, -2.03], ["O", -2.35, 0.58, -1.12], ["O", 1.1, -1.63, -1.83], ["O", 0.68, -2.58, 0.79], ["O", 0.62, 2.66, 0.81], ["O", -1.75, -2.11, -0.86], ["O", -0.47, 1.12, 2.6], ["O", 2.48, 0.49, 1.54], ["O", 0.52, 0.98, -2.77], ["O", 2.88, 0.57, -1.09], ["O", -2.71, 0.5, 1.54], ["O", -2.17, -2.01, 1.75], ["Hf", -3.29, -0.96, 0.1], ["Hf", -1.51, -0.53, 3.15]], "-2, not settled": [["Hf", -1.07, 1.59, 0.57], ["Hf", 1.78, -0.95, 0.13], ["Hf", -0.56, -0.5, -1.92], ["O", -2.36, 0.6, -1.11], ["O", 1.15, -1.62, -1.81], ["O", 0.74, -2.62, 0.81], ["O", -0.42, 1.13, 2.63], ["O", -1.74, -2.16, -0.87], ["O", 0.67, 2.73, 0.88], ["O", 2.52, 0.52, 1.56], ["O", 0.57, 0.98, -2.8], ["O", -2.68, 0.51, 1.57], ["O", 2.94, 0.58, -1.09], ["Hf", -3.22, -0.95, 0.12], ["O", -2.12, -2.01, 1.76], ["Hf", -1.46, -0.52, 3.15]]}}}, "notes": {"on all the methods": ["Charges from +6 to −2 were calculated, in a supercell of 72 atoms whose images lie 9.5 Å apart. There, at one mean-value k-point, away from Γ, VASP relaxed 239 defect structures with PBEsol, and then, with r²SCAN, the best at each charge that the defect held. A relaxation stops, often at its first step in the second functional, once it is predicted to gain under 4 meV more in the first or 8 meV in the second (16 after its first step), and that gain is counted. One that runs out of steps may have up to 50 meV left. The size correction (after Kumagai and Oba) uses a static permittivity of 15 to 20 by axis. Of the structures in PBEsol, 72 began from random distortions on the reported site, at charges of +6, +4, +3, +2, +1, 0, −1 and −2. Where PBEsol left other forms near the best there, the lowest few were relaxed in r²SCAN too. Last, 16 in PBEsol began from the best structure of a nearby charge. That stage, with its finds carried to nearby charges, lowered the first supercell's own state by 1.03 eV at +6 and 0.63 eV at +5. Since the first supercell's size can decide between close structures, one more of them, at a charge of +6, was relaxed in r²SCAN in a larger one too. No clearly lower state came of that. Each of two sites of O had its own search through the charges. The numbers here are for the site O2, on which the defect costs least in r²SCAN, to within 0.05 eV, at a charge of +1.", "The levels on the other site are only for information, and are from r²SCAN's energies in the first supercell, counted from HSE06's valence-band top. On O1 it costs 0.12 eV less in mid-gap, and has (+6/+4) at 1.69 eV; (+4/+3) at 2.13 eV; (+3/+1) at 2.63 eV; (+1/−1) at 2.70 eV; (−1/−2) at 2.99 eV.", "Only the nearest neighbours are listed, so longer bonds may be left out.", "An element's sites are numbered in the order in which the structure lists them.", "Every value leaves out spin–orbit coupling, which in r²SCAN hardly changes the host's gap.", "The host was relaxed with its symmetry kept. On a coarser k-mesh that both codes took, VASP's gap with the supercell's PAW files differs from our DFT code's in HSE06 by −0.087 eV (−1.5%), and in DD-RSH-CAM by −0.165 eV (−2.4%). The conduction-band bottom is set by our DFT code's gap, so depths below it from VASP's cells would change by as much against VASP's own.", "DD-RSH-CAM's share of exact exchange comes from the electronic permittivity in r²SCAN, and wasn't made self-consistent. Fitted to the screening in the random-phase approximation on r²SCAN's bands, its inverse range is 1.51 Å⁻¹.", "The search can still miss a lower structure. In 91 settled defects of a random sample, twelve further random starting structures at each charge that they held lowered the least energy at some Fermi level by over 0.1 eV in 11, in r²SCAN's first supercell. The median of those falls was 0.4 eV (17% of the gap), and the largest 1.9 eV. Counting unstable charges too, 27 of 424 states fell by over 0.1 eV. This record's values include no such further random structures.", "To scale any error here, 0.1 eV is 1.8% of this crystal's gap in HSE06. The tests and other runs of ours that the methods' notes cite mostly used earlier builds of the programs."], "on r²SCAN": ["Aligned by the mean electrostatic potential, HSE06's valence-band top lies 0.70 eV below r²SCAN's, and its conduction-band bottom 0.43 eV above r²SCAN's, whose gap is 4.55 eV with the supercell's settings. Unless it is said below, a deep level stays put while those edges move, so its depth changes by that edge's shift.", "With r²SCAN, VASP also relaxed the states that are stable or nearly so in a larger supercell, of 144 atoms whose images lie 12.4 Å apart, and corrected them likewise. That changed their energies by +0.41 eV at +6, +0.21 eV at +5, +0.02 eV at +4, +0.04 eV at +3, +0.06 eV at +2, 0.00 eV at +1, −0.02 eV at 0, 0.00 eV at −1 and +0.01 eV at −2. The results include those changes, while the structures and the relaxation that follows a capture are the first cell's. Any other charge takes the change of the nearest one that was repeated. Counting from the valence-band top, the first cell alone gave (+6/+4) at 2.14 eV; (+4/+3) at 2.17 eV; (+3/+1) at 2.74 eV; (+1/0) at 2.90 eV; (0/−1) at 3.12 eV; (−1/−2) at 3.55 eV. Not all of that is settled. A still larger cell might move (+6/+4) by up to as much again, either way.", "The level (+6/+4) takes more than one electron at once (negative U), and there the charge +5 lies 0.48 eV higher.", "At a charge of −2, it has 3 Hf at 2.00 to 2.06 Å, where O had 3 Hf at 2.04 to 2.14 Å. At a charge of −1, with one unpaired electron and 58% of the atoms' spin on one C, it has 3 Hf at 2.08 to 2.18 Å, where O had 3 Hf at 2.04 to 2.14 Å. At a charge of 0, with two unpaired electrons and 60% of the atoms' spin on one C, it has 3 Hf at 2.14 to 2.33 Å, where O had 3 Hf at 2.04 to 2.14 Å. At a charge of +1, with one unpaired electron and 51% of the atoms' spin on one C, it has 1 O at 1.40 Å, where O had 3 Hf at 2.04 to 2.14 Å (of which 3 Hf are now 2.27 to 2.49 Å away), and lies 0.9 Å off the site, and one O atom has moved 0.8 Å towards the defect's site. At a charge of +3, with one unpaired electron and 44% of the atoms' spin on one C, it has 2 O at 1.40 Å, where O had 3 Hf at 2.04 to 2.14 Å (of which 3 Hf are now 2.30 to 2.64 Å away), and lies 1.0 Å off the site, and 2 O atoms have moved 0.8 to 0.9 Å towards the defect's site.", "The following capture's numbers are only for information, and aren't settled, since the energy of one of its two charges isn't. At a charge of +3 the defect can capture an electron from the conduction-band bottom, which frees 2.85 eV. Its luminescence isn't settled, since in one parabola the forces would account for under half of the relaxation within the cell (as where a bond forms or breaks, or more rarely where one k-point sets the two states' unlike orientations apart in energy), so these numbers are only for information. The atoms then move, by 10.0 amu^½ Å in mass-weighted distance, and give 1.16 eV to phonons, so the emission peaks at 1.69 eV. Of that relaxation, 0.28 eV is the correction for the cell's size, mostly for the ions' polarisation beyond it. The motion and its forces are only those within the cell. By the forces that set off that motion, the phonons' mean energy is 78 meV, and so the Huang–Rhys factor is 15. That makes the band 0.71 eV wide at half its height in the cold, and 0.74 eV at 300 K. The two states' parabolas cross 0.62 eV up, which is the classical barrier to capture without light. Any error in HSE06's gap passes into these energies. This capture is at the level (+3/+2), 2.84 eV above the valence-band top and 2.85 eV below the conduction-band bottom. That isn't among the levels above, since the state at a charge of +2 misses being stable by 0.12 eV where it comes nearest. In that state, it has 1 O at 1.31 Å, where O had 3 Hf at 2.04 to 2.14 Å (of which 3 Hf are now 2.30 to 2.82 Å away), and lies 1.1 Å off the site, and one O atom has moved 0.9 Å towards the defect's site.", "At a charge of +6 the correction for the cell's size is 3.8 eV. It takes the charge as a point, and hasn't been tested here at so high a charge, so what rests on that state is less sure than usual.", "The closed shell at a charge of +2 came out unstable beside a stable open one, from whose structure it may not have been started. So a lower form or spin of it may have been missed, and its energy and levels aren't settled. That charge may be the lowest in mid-gap, so the energy there isn't settled.", "These numbers aren't settled, and are only for information. The charges that came out stable are +6, +4, +3, +1, 0, −1 and −2. With the Fermi level at the valence-band top, the formation energy came out at −0.88 eV at a charge of +2. Counted from the valence-band top, the runs put the level (+3/+1) at 2.72 eV. In mid-gap the formation energy came out at 4.56 eV.", "O₂ is taken as no richer than at 1000 K and 1 bar, and all else is at 0 K. With the Fermi level less than 1.63 eV above the valence-band top, or less than 0.04 eV below the conduction-band bottom, its energy is below zero, so it would form until it had pushed the Fermi level back.", "The size correction reaches 3.8 eV in the first supercell, so the energy at a charge of +6, +5 and +4 is less sure. Its structure at a charge of +6 and +4 isn't described here, and may differ by bonds that are broken or made. HSE06 often makes so wide a gap too narrow, by a few tenths of an eV or, in the widest, by over 2 eV, so levels may lie further from one edge or both than is given, and one just inside the true gap may be missed. The edges' error also passes into the formation energies of charged states, and of those with a shallow or localised carrier.", "The chemical potentials rest on energies at 0 K in r²SCAN, by our DFT code, of the elements, the host and any competing phases, each relaxed within its symmetry and searched for lower magnetic states in small cells. Those phases were picked from lists of known and predicted crystals by earlier calculations and learned potentials' estimates, so one may have been missed. Unmeasured cells that seem to be only the host with a little of the guest weren't counted."], "on HSE06": ["Our DFT code then relaxed the perfect cell and ten of the defect's structures in HSE06, on the same lattice. The perfect cell's atoms hardly moved. The valence-band top and the gap of 5.72 eV are HSE06's by our DFT code for the crystal's own cell, whose atoms were relaxed likewise, but on a k-mesh and with its symmetry kept. That widened the gap by 0.04 eV.", "The study in r²SCAN has these doubts. The closed shell at a charge of +2 came out unstable beside a stable open one, from whose structure it may not have been started. So a lower form or spin of it may have been missed, and its energy and levels aren't settled. That charge may be the lowest in mid-gap, so the energy there isn't settled. The hybrid started only from its structures, so a level beside a charge of +2 isn't settled here either.", "At each structure's end our DFT code searched for a lower electronic state, with the net spin free. The atoms were held in that search, so it can miss a state that is lower only once they have moved. For the states that count it found none more than 0.03 eV lower.", "With r²SCAN, VASP also relaxed the states that are stable or nearly so in a larger supercell, of 144 atoms whose images lie 12.4 Å apart, and corrected them likewise. That changed their energies by +0.41 eV at +6, +0.21 eV at +5, +0.02 eV at +4, +0.04 eV at +3, +0.06 eV at +2, 0.00 eV at +1, −0.02 eV at 0, 0.00 eV at −1 and +0.01 eV at −2. HSE06 wasn't run in that cell, and its energies at those charges are given the same changes. A still larger cell might move a level by up to as much again, either way. Any other charge takes the change of the nearest one that was repeated.", "As the Fermi level rises through the gap, the defect's charge seems to go from +6 to +4, then +3, then +1, then −1, then −2. (+6/+4) lies 2.20 eV above the valence-band top and 3.52 eV below the conduction-band bottom. It takes more than one electron at once (negative U), and there the charge +5 lies 0.50 eV higher. (+4/+3) lies 2.40 eV above the valence-band top and 3.32 eV below the conduction-band bottom. (+3/+1) isn't settled, and came out 2.91 eV above the valence-band top and 2.82 eV below the conduction-band bottom. It takes more than one electron at once (negative U), and there the charge +2 lies 0.16 eV higher. (+1/−1) lies 3.22 eV above the valence-band top and 2.51 eV below the conduction-band bottom. It takes more than one electron at once, but there the charge 0 lies 0.00 eV higher, so near that a negative U isn't shown. (−1/−2) lies 3.66 eV above the valence-band top and 2.07 eV below the conduction-band bottom.", "Counting from the valence-band top, the study from r²SCAN's energies, in HSE06's gap of 5.68 eV on r²SCAN's structure, has (+6/+4) at 1.95 eV; (+4/+3) at 2.19 eV; (+3/+1) at 2.72 eV; (+1/0) at 2.88 eV; (0/−1) at 3.14 eV; (−1/−2) at 3.56 eV. Not all of that study's levels are settled.", "At a charge of −2, it has 3 Hf at 2.01 to 2.07 Å, where O had 3 Hf at 2.04 to 2.14 Å. At a charge of −1, with one unpaired electron and 55% of the atoms' spin on one C, it has 3 Hf at 2.08 to 2.18 Å, where O had 3 Hf at 2.04 to 2.14 Å. At a charge of +1, with one unpaired electron and 50% of the atoms' spin on one C, it has 1 O at 1.40 Å, where O had 3 Hf at 2.04 to 2.14 Å (of which 3 Hf are now 2.27 to 2.49 Å away), and lies 0.9 Å off the site, and one O atom has moved 0.8 Å towards the defect's site. At a charge of +3, with one unpaired electron and 43% of the atoms' spin on one C, it has 2 O at 1.39 Å, where O had 3 Hf at 2.04 to 2.14 Å (of which 3 Hf are now 2.30 to 2.64 Å away), and lies 1.0 Å off the site, and 2 O atoms have moved 0.8 to 0.9 Å towards the defect's site. At a charge of +4, it has 2 O at 1.31 Å, where O had 3 Hf at 2.04 to 2.14 Å (of which 3 Hf are now 2.49 to 2.68 Å away), and lies 1.2 Å off the site, and 2 O atoms have moved 0.9 Å towards the defect's site.", "The defect's own relaxation in HSE06 gained 0.04 eV at +6, 0.02 eV at +5, 0.03 eV at +4, 0.02 eV at +3, 0.01 eV at +2, 0.01 eV at +1, 0.01 eV at 0, 0.00 eV at −1 and 0.00 eV at −2.", "The following capture's numbers are only for information, and aren't settled, since one of its two states isn't counted as stable. At a charge of +2 the defect can capture an electron from the conduction-band bottom, which frees 2.98 eV. The atoms then move, by 2.7 amu^½ Å in mass-weighted distance, and give 1.34 eV to phonons, so the emission peaks at 1.64 eV. Of that relaxation, 0.33 eV is the correction for the cell's size, mostly for the ions' polarisation beyond it. The motion and its forces are only those within the cell. By the forces that set off that motion, the phonons' mean energy is 73 meV, and so the Huang–Rhys factor is 18. That makes the band 0.74 eV wide at half its height in the cold, and 0.78 eV at 300 K. The two states' parabolas cross 0.50 eV up, which is the classical barrier to capture without light. Any error in HSE06's gap passes into these energies. This capture is at the level (+2/+1), 2.74 eV above the valence-band top and 2.98 eV below the conduction-band bottom. That isn't among the levels above, since the state at a charge of +2 misses being stable by 0.16 eV where it comes nearest. In that state, it has 1 O at 1.30 Å, where O had 3 Hf at 2.04 to 2.14 Å (of which 3 Hf are now 2.32 to 2.82 Å away), and lies 1.1 Å off the site, and one O atom has moved 0.9 Å towards the defect's site.", "At a charge of +6 the correction for the cell's size is 3.7 eV. It takes the charge as a point, and hasn't been tested here at so high a charge, so what rests on that state is less sure than usual.", "HSE06 often makes so wide a gap too narrow, by a few tenths of an eV or, in the widest, by over 2 eV, so levels may lie further from one edge or both than is given, and one just inside the true gap may be missed."], "on DD-RSH-CAM": ["Our DFT code then relaxed the perfect cell and ten of the defect's structures in DD-RSH-CAM, on the same lattice. The perfect cell's atoms moved by up to 0.02 Å, which gained 0.04 eV, and the defect's structures were given the same moves beforehand. The valence-band top and the gap of 6.84 eV are DD-RSH-CAM's by our DFT code for the crystal's own cell, whose atoms were relaxed likewise, but on a k-mesh and with its symmetry kept. That widened the gap by 0.09 eV. DD-RSH-CAM's share of exact exchange falls from 100% at short range to 22% at long range, which is the inverse of the crystal's electronic permittivity, and is half way between at 0.3 Å. Where a band edge is made of d levels whose shell isn't full, DD-RSH-CAM's gap can be far too wide: by 1 to 3 eV in the monoxides from MnO to NiO (Liu et al., 2020, J. Phys.: Condens. Matter 32, 015502). In our tests it is 0.7 eV too wide in TiO₂, whose shell is empty, and in LiCoO₂, whose cobalt has no moment, it is 6.5 eV where HSE06 gives 4.2.", "The study in r²SCAN has these doubts. The closed shell at a charge of +2 came out unstable beside a stable open one, from whose structure it may not have been started. So a lower form or spin of it may have been missed, and its energy and levels aren't settled. That charge may be the lowest in mid-gap, so the energy there isn't settled. The hybrid started only from its structures, so a level beside a charge of +2 isn't settled here either.", "At each structure's end our DFT code searched for a lower electronic state, with the net spin free. The atoms were held in that search, so it can miss a state that is lower only once they have moved. For the states that count it found none more than 0.03 eV lower.", "With r²SCAN, VASP also relaxed the states that are stable or nearly so in a larger supercell, of 144 atoms whose images lie 12.4 Å apart, and corrected them likewise. That changed their energies by +0.41 eV at +6, +0.21 eV at +5, +0.02 eV at +4, +0.04 eV at +3, +0.06 eV at +2, 0.00 eV at +1, −0.02 eV at 0, 0.00 eV at −1 and +0.01 eV at −2. DD-RSH-CAM wasn't run in that cell, and its energies at those charges are given the same changes. A still larger cell might move a level by up to as much again, either way. Any other charge takes the change of the nearest one that was repeated.", "As the Fermi level rises through the gap, the defect's charge seems to go from +6 to +4, then +3, then +1, then 0, then −1, then −2. (+6/+4) lies 3.04 eV above the valence-band top and 3.80 eV below the conduction-band bottom. It takes more than one electron at once (negative U), and there the charge +5 lies 0.48 eV higher. (+4/+3) lies 3.18 eV above the valence-band top and 3.66 eV below the conduction-band bottom. (+3/+1) isn't settled, and came out 3.65 eV above the valence-band top and 3.19 eV below the conduction-band bottom. It takes more than one electron at once (negative U), and there the charge +2 lies 0.15 eV higher. (+1/0) lies 3.89 eV above the valence-band top and 2.95 eV below the conduction-band bottom. (0/−1) lies 4.01 eV above the valence-band top and 2.83 eV below the conduction-band bottom. (−1/−2) lies 4.40 eV above the valence-band top and 2.45 eV below the conduction-band bottom.", "Counting from the valence-band top, the study from r²SCAN's energies, in HSE06's gap of 5.7 eV, has (+6/+4) at 1.95 eV; (+4/+3) at 2.19 eV; (+3/+1) at 2.72 eV; (+1/0) at 2.88 eV; (0/−1) at 3.14 eV; (−1/−2) at 3.56 eV. That puts (+6/+4) 3.74 eV, (+4/+3) 3.50 eV, (+3/+1) 2.97 eV, (+1/0) 2.81 eV, (0/−1) 2.54 eV and (−1/−2) 2.13 eV below HSE06's conduction-band bottom. Not all of that study's levels are settled.", "At a charge of −2, it has 3 Hf at 2.01 to 2.07 Å, where O had 3 Hf at 2.04 to 2.13 Å. At a charge of −1, with one unpaired electron and 56% of the atoms' spin on one C, it has 3 Hf at 2.09 to 2.19 Å, where O had 3 Hf at 2.04 to 2.13 Å. At a charge of 0, with two unpaired electrons and 60% of the atoms' spin on one C, it has 3 Hf at 2.15 to 2.34 Å and 1 O at 2.62 Å, where O had 3 Hf at 2.04 to 2.13 Å and 1 O at 2.52 Å. At a charge of +1, with one unpaired electron and 52% of the atoms' spin on one C, it has 1 O at 1.40 Å, where O had 3 Hf at 2.04 to 2.13 Å (of which 3 Hf are now 2.27 to 2.49 Å away), and lies 0.9 Å off the site, and one O atom has moved 0.8 Å towards the defect's site. At a charge of +3, with one unpaired electron and 44% of the atoms' spin on one C, it has 2 O at 1.39 Å, where O had 3 Hf at 2.04 to 2.13 Å (of which 3 Hf are now 2.31 to 2.64 Å away), and lies 1.0 Å off the site, and 2 O atoms have moved 0.8 to 1.0 Å towards the defect's site.", "The defect's own relaxation in DD-RSH-CAM gained 0.09 eV at +6, 0.06 eV at +5, 0.10 eV at +4, 0.04 eV at +3, 0.04 eV at +2, 0.01 eV at +1, 0.02 eV at 0, 0.01 eV at −1 and 0.01 eV at −2.", "The following capture's numbers are only for information, and aren't settled, since one of its two states isn't counted as stable. At a charge of +1 the defect can capture a hole from the valence-band top, which frees 3.50 eV. The atoms then move, by 2.6 amu^½ Å in mass-weighted distance, and give 1.39 eV to phonons, so the emission peaks at 2.11 eV. Of that relaxation, 0.34 eV is the correction for the cell's size, mostly for the ions' polarisation beyond it. The motion and its forces are only those within the cell. By the forces that set off that motion, the phonons' mean energy is 86 meV, and so the Huang–Rhys factor is 16. That makes the band 0.81 eV wide at half its height in the cold, and 0.84 eV at 300 K. The two states' parabolas cross 0.80 eV up, which is the classical barrier to capture without light. Any error in DD-RSH-CAM's gap passes into these energies. This capture is at the level (+2/+1), 3.50 eV above the valence-band top and 3.34 eV below the conduction-band bottom. That isn't among the levels above, since the state at a charge of +2 misses being stable by 0.15 eV where it comes nearest. In that state, it has 1 O at 1.29 Å, where O had 3 Hf at 2.04 to 2.13 Å (of which 3 Hf are now 2.34 to 2.82 Å away), and lies 1.1 Å off the site, and one O atom has moved 0.8 Å towards the defect's site.", "At a charge of +6 the correction for the cell's size is 3.7 eV. It takes the charge as a point, and hasn't been tested here at so high a charge, so what rests on that state is less sure than usual.", "The charge 0 is stable by only 0.06 eV, which is within this method's error, so it may not be stable at all."]}, "run_times": ["HSE06 single point, with a search for lower states, in our DFT code, 2 runs (72 atoms): 20 to 23 s each on one H200.", "HSE06 relaxation, with a search for lower states, in our DFT code (72 atoms): 16 s on one H100.", "HSE06 band edges of the host in our DFT code (12 atoms): 18 s on 16 vCPUs (AMD EPYC).", "HSE06 relaxation of the host's own cell in our DFT code (12 atoms): 77 s on 8 vCPUs (AMD EPYC).", "HSE06 band edges of the host in our DFT code (12 atoms): 34 s on 8 vCPUs (AMD EPYC).", "HSE06 relaxation, with a search for lower states, in our DFT code, 2 runs (72 atoms): 1,746 to 2,927 s each on 8 vCPUs (Intel Xeon).", "HSE06 relaxation, with a search for lower states, in our DFT code, 8 runs (72 atoms): 22 to 40 s each on one H200.", "DD-RSH-CAM single point, with a search for lower states, in our DFT code (72 atoms): 29 s on one H100.", "DD-RSH-CAM relaxation, with a search for lower states, in our DFT code, 9 runs (72 atoms): 31 to 59 s each on one H200.", "DD-RSH-CAM band edges of the host in our DFT code (12 atoms): 44 s on 16 vCPUs (AMD EPYC).", "DD-RSH-CAM relaxation of the host's own cell in our DFT code (12 atoms): 110 s on 8 vCPUs (AMD EPYC).", "DD-RSH-CAM band edges of the host in our DFT code (12 atoms): 155 s on 8 vCPUs (Intel Xeon).", "DD-RSH-CAM relaxation, with a search for lower states, in our DFT code, 2 runs (72 atoms): 4,444 to 5,462 s each on 8 vCPUs (Intel Xeon).", "DD-RSH-CAM single point, with a search for lower states, in our DFT code (72 atoms): 17 s on one H200.", "HSE06 single point of a reference in our DFT code, 2 runs (2 to 4 atoms): 10 to 24 s each on 8 vCPUs (AMD EPYC).", "r²SCAN single point, with a search for lower states, in our DFT code, 8 runs (72 atoms): 40 to 258 s each on 8 vCPUs (AMD EPYC, Intel Xeon).", "r²SCAN single point of a reference in our DFT code, 2 runs (2 to 4 atoms): 4 to 9 s each on 8 vCPUs (AMD EPYC).", "G₀W₀ of the host in our DFT code (12 atoms): 7 s on 32 vCPUs (AMD EPYC).", "G₀W₀ of a doped supercell in our DFT code, 4 runs (72 atoms): 63 to 112 s each on 16 vCPUs (AMD EPYC, Intel Xeon)."]}